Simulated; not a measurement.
{"step": "CH3NCCH2* → CH2CNCH2* + H*", "face": "CoSi₂(111)", "about": "Part of a network of reactions for the thermal atomic layer deposition of CoSi2 on itself. The slab was cut from the crystal at rev-vdW-DF2's lattice (a = 5.349 Å), and is 10.7 Å thick, with its lowest 50% of atoms held and Si outermost. In rev-vdW-DF2 it had the lowest surface energy of 18 endings of 9 low-index faces that aren't polar, each in its smallest cell, at chemical potentials midway between those of the film's equilibria with its two neighbouring solids. In rev-vdW-DF2's tests of this slab with Cl, CO and an adatom, a finer k-mesh than the energies' moved an energy of adsorption by up to 0.02 eV (1.6%), a wider cell (where the site was the same) by 0.01 eV (1.2%), and more held layers by 0.09 eV (7.5%), where the percentages are of those energies' mean size.", "method": "Plane-wave PAW DFT in our DFT code. rev-vdW-DF2 made the structures and vibrations, from starts that learned potentials proposed, and r²SCAN+rVV10, optB88-vdW and RPBE are single points on those structures. optB88-vdW is close kin to rev-vdW-DF2, so their agreement shows little, and RPBE has no dispersion, so it binds large fragments too weakly. A star marks what is adsorbed. Each fragment is alone in its cell on a clean face, where a film that grows is crowded and rough. Energies are electronic, with no zero-point energy unless they say so. The slab is Co36Si72, with its lowest 54 atoms held, in a cell of 1.12 nm² by 27.5 Å, with a dipole correction. Its k-mesh is 2×2 shifted for structures and 3×3 shifted for energies, which are extrapolated from a Gaussian smearing of 0.2 eV. Each energy had a search for lower electronic states. rev-vdW-DF2's also tested for a magnet, and the other methods have spin only where it found one. Wavenumbers are with the slab held still, so by the reduced mass the stretch of a bond to one of its atoms is too low, by up to about half where that atom is much the lighter. Reactants and products are each at their lowest found, and apart, from runs that aren't among those timed here. Free molecules and solids were relaxed in rev-vdW-DF2 too, in cells and meshes of their own, and each method has one cutoff for them and the slab. Atoms count as bonded within 1.22 times the sum of their covalent radii plus 0.1 Å, and hollows of different stacking aren't told apart.", "search": "The learned potential PET-MAD began 18 scans and 40 guesses with the bonds half made, and refined the lowest, which it also tried at 24 other places. Another learned potential climbed from 32 copies of the lowest tops. DFT tried 4 of the lowest paths, and a lower one may exist. Moves between sites and conformers are taken to be faster than the step. One calculator jumped between all these structures, which is the likely cause of any warning on its trajectory's energy.", "known_errors": ["Against 15 barriers of small molecules on Ru, Rh, Ir and NiAl, derived from measurements (three are those of functionals that match molecular beams, one of them RPBE), the mean absolute error was 0.41 eV (46% of the mean size) in rev-vdW-DF2, 0.50 (55%) in r²SCAN+rVV10, 0.35 (39%) in optB88-vdW and 0.16 (18%) in RPBE. On average rev-vdW-DF2 put the 7 from the gas 0.56 eV (77%) too low, the 5 splittings on the surface 0.29 eV (31%) too low and the 3 recombinations 0.28 eV (22%) too high. In rev-vdW-DF2, 29 differences between them of over 0.2 eV (0.87 on average) were 58% off, and 86% had the right sign. So rev-vdW-DF2 missed our pass mark (0.2 eV and 25%, with differences under 50% off and 85% right in sign). RPBE met it. Trends between faces are barely tested. No measured case had a halogen, a precursor or a large ligand, or was on Mo or a silicide.", "A random 162 steps were searched again on PET-MAD alone, about three times as hard and from another seed. In rev-vdW-DF2 its top was over 0.1 eV lower (about 14% of a typical barrier) in 24, and that much higher in 11. Only 10 of the lower ones were converged saddles that lead to the products, and those were at most 0.5 eV lower.", "As a test of the program alone, VASP made r²SCAN+rVV10 single points on the same structures for 1099 steps of smaller fragments without spin. Its barriers differed from our DFT code's by a mean 0.004 eV (0.6% of their mean size), and by at most 0.03."], "outcome": "The top is a saddle that was converged on DFT's forces, with a negative curvature along its mode. DFT relaxations from its two sides gave the structures before and after it. Those could stop at 0.05 eV/Å, so either may be a shelf and no true minimum.", "top_above_the_reactants_eV": {"rev-vdW-DF2": 1.45, "r²SCAN+rVV10": 1.58, "optB88-vdW": 1.48, "RPBE": 1.65, "range": "0.20 eV, 13% of their mean size (0.13 eV without RPBE)"}, "top_above_the_free_molecule_eV": {"rev-vdW-DF2": -0.92, "r²SCAN+rVV10": -1.17, "optB88-vdW": -0.81, "RPBE": 0.29, "range": "1.46 eV, 183% of their mean size (0.36 eV without RPBE)", "signs": "differ, but only by RPBE's"}, "reaction_energy_eV": {"rev-vdW-DF2": 0.98, "r²SCAN+rVV10": 1.04, "optB88-vdW": 1.05, "RPBE": 1.2, "range": "0.22 eV, 21% of their mean size (0.07 eV without RPBE)", "signs": "agree"}, "rates": {"about": "By transition-state theory, at kT/h over the highest in free energy of the top and the two sides, with no tunnelling, diffusion or count of equivalent paths. Where two fragments meet, a constant is per site, and is to be multiplied by both coverages. The adsorbate's atoms vibrate harmonically on a rigid slab, with imaginary modes and those under 50 cm⁻¹ raised to that, which understates the entropy of what is loosely bound.", "°C": [200, 300, 400], "forward": {"rev-vdW-DF2_zero_point_change_to_the_top_eV": -0.16, "rev-vdW-DF2_prefactor_over_the_top_at_300_°C_per_s": "1.0e+12", "log10_rate_constant_per_s": {"rev-vdW-DF2": [-1.8, 0.7, 2.4], "r²SCAN+rVV10": [-3.2, -0.5, 1.4], "optB88-vdW": [-2.1, 0.4, 2.2], "RPBE": [-3.9, -1.1, 0.9], "range": [2.1, 1.8, 1.5], "range_without_RPBE": [1.4, 1.2, 1.0]}}, "backward": {"rev-vdW-DF2_zero_point_change_to_the_top_eV": -0.02, "rev-vdW-DF2_prefactor_over_the_top_at_300_°C_per_s": "1.2e+13", "log10_rate_constant_per_s": {"rev-vdW-DF2": [8.1, 9.0, 9.7], "r²SCAN+rVV10": [7.4, 8.4, 9.1], "optB88-vdW": [8.6, 9.5, 10.0], "RPBE": [8.4, 9.2, 9.8], "range": [1.2, 1.1, 0.9], "range_without_RPBE": [1.2, 1.1, 0.9]}}, "from_the_gas": {"about": "Of an ideal gas that is trapped at every collision, and then either leaves or takes this step, on 15 sites a nm².", "collisions_per_site_and_s_at_10_Pa": [11000.0, 9900.0, 9100.0], "log10_chance_per_collision": {"rev-vdW-DF2": [0.0, 0.0, 0.0], "r²SCAN+rVV10": [0.0, 0.0, 0.0], "optB88-vdW": [0.0, 0.0, -0.3], "RPBE": [-8.9, -8.5, -8.1], "range": [8.9, 8.5, 8.1], "range_without_RPBE": [0.0, 0.0, 0.3]}}}, "in_rev-vdW-DF2": {"apart": {"CH3NCCH2*": "C to 1 Si; C to 1 Co and 2 Si; N to 1 Si", "CH2CNCH2*": "C to 1 Co and 1 Si (×2); N to 1 Si; C to 1 Si", "H*": "H to 1 Co and 1 Si"}, "along_the_path": {"before": {"eV_against_the_top_on_the_structures_mesh": -0.85, "parting_C6–H9_Å": 1.1, "bonded": "C to 1 Co and 1 Si (×2); N to 1 Si"}, "top": {"eV_against_the_top_on_the_structures_mesh": 0.0, "parting_C6–H9_Å": 1.77, "bonded": "C to 1 Co and 1 Si (×2); N to 1 Si; H to 1 Si"}, "after": {"eV_against_the_top_on_the_structures_mesh": -0.05, "parting_C6–H9_Å": 2.34, "bonded": "C to 1 Co and 1 Si (×2); N to 1 Si; H to 1 Si"}}, "at_the_top": {"bonds_to_the_slab_Å": {"C1–Co(s)": [2.15], "C1–Si(s)": [2.22], "C4–Si(s)": [1.91], "C4–Co(s)": [1.98], "N5–Si(s)": [1.94], "H9–Si(s)": [1.58]}, "own_bonds_Å": {"C1–H2": 1.1, "C1–H3": 1.1, "C1–C4": 1.45, "C4–N5": 1.45, "N5–C6": 1.31, "C6–H7": 1.09, "C6–H8": 1.09}, "bader_charge_e": -1.75, "bader_charges_e": {"C1": -0.32, "H2": 0.05, "H3": 0.06, "C4": -0.43, "N5": -1.36, "C6": 0.57, "H7": 0.08, "H8": 0.08, "H9": -0.48}, "work_function_eV": {"clean": 5.15, "with_it": 4.25}, "d_band_centre_of_the_bonded_atoms_when_clean_eV": -1.26, "largest_move_of_a_slab_atom_Å": 0.22, "wavenumbers_cm-1": "480i 178 198 229 311 351 375 431 471 549 620 781 825 872 934 952 1108 1157 1176 1344 1387 1446 1623 2943 3018 3032 3130", "structure_Å": "C1 0.00 0.00 1.49; H2 0.66 0.61 2.12; H3 -0.01 -1.07 1.76; C4 -1.32 0.55 1.23; N5 -1.47 1.93 1.62; C6 -2.42 2.33 2.43; H7 -2.97 1.59 3.02; H8 -2.43 3.38 2.73; H9 -3.91 2.68 1.53; Co(s) -0.45 0.55 -0.54; Si(s) 1.47 -0.56 -0.08; Si(s) -2.54 -0.48 0.18; Si(s) -0.65 2.84 0.12; Si(s) -4.30 2.79 0.00"}}, "notes": ["No barrier was sought between the gas and its adsorbed state."], "run_times": ["a search for a fragment's poses with the learned potential PET-MAD (117 atoms): 597 s on 16 vCPUs (AMD EPYC).", "a search for a step's saddles with the learned potential PET-MAD (117 atoms): 745 s on 16 vCPUs (AMD EPYC).", "rev-vdW-DF2 search for a saddle and its ends in our DFT code, with the learned potential PET-MAD choosing the steps, 2 runs (117 atoms): 356 to 772 s each on 16 vCPUs (AMD EPYC).", "rev-vdW-DF2 relaxation of a slab in our DFT code (108 atoms): 32 s on 16 vCPUs (AMD EPYC).", "rev-vdW-DF2 single point on a slab in our DFT code, with a search for lower electronic states, 3 runs (108 to 117 atoms): 19 to 281 s each on 16 vCPUs (AMD EPYC).", "r²SCAN+rVV10 single point on a slab in our DFT code, with a search for lower electronic states, 2 runs (108 to 117 atoms): 115 to 205 s each on 16 vCPUs (AMD EPYC).", "optB88-vdW single point on a slab in our DFT code, with a search for lower electronic states, 2 runs (108 to 117 atoms): 45 to 54 s each on 16 vCPUs (AMD EPYC).", "RPBE single point on a slab in our DFT code, with a search for lower electronic states, 2 runs (108 to 117 atoms): 34 to 113 s each on 16 vCPUs (AMD EPYC, Intel Xeon).", "searches for saddles and their ends with a learned potential, and not DFT (117 atoms): 20 s on one shared H100.", "rev-vdW-DF2 force constants of an adsorbate by finite differences in our DFT code, 2 runs (117 atoms): 327 to 1,017 s each on 16 vCPUs (AMD EPYC, Intel Xeon)."]}